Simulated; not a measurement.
{"formula": "LaB6", "space_group": "Pm-3m", "property": "the elastic constants, and the bulk, shear and Young's moduli, in a hybrid", "method": {"name": "small strains in a hybrid, starting from the crystal as relaxed in r²SCAN0", "program": "dft", "run_in": "r²SCAN0", "as_run": ["The DFT code strained the relaxed crystal in r²SCAN0. Its stresses are corrected for a coarse k-mesh by runs of r²SCAN. r²SCAN has next to no gap there, so that correction is rough. With unscreened exchange a metal's shear constants may be further off."], "in_general": "The crystal is strained slightly along each independent direction, in the hybrid that relaxed it and its own magnetic order. Each cell's atoms are relaxed on a coarse k-mesh, and r²SCAN's change of stress on a fine one corrects for that, except in a magnetic or correlated insulator, or where a strain nearly closes r²SCAN's gap. The moduli are Hill's means at 0 K. The DFT code relaxes the crystal and each strained cell's atoms, and gives the stresses. Our own scripts combine them and fit the constants."}, "caution": "Some of these results are doubtful; see the notes after them.", "structure": {"cell": {"a": 4.141}, "sites": [["La", "1a", 0, 0, 0], ["B", "6f", 0.2007, 0.5, 0.5]], "relaxed_in": "r²SCAN0", "starting_structure": "a measured one from the Crystallography Open Database"}, "values": {"bulk_modulus_in_GPa": 186, "shear_modulus_in_GPa": 138, "Young's_modulus_in_GPa": 332}, "notes_on_the_results": {"notes": ["The DFT code strained the relaxed crystal in r²SCAN0. Its stresses are corrected for a coarse k-mesh by runs of r²SCAN. r²SCAN has next to no gap there, so that correction is rough. With unscreened exchange a metal's shear constants may be further off.", "Elastic constants in GPa (atoms relaxed under strains of about 2%): C₁₁ = 506, C₁₂ = 26.6, C₄₄ = 93.7.", "A polycrystal, by Hill's mean: bulk modulus 186 GPa, shear modulus 138 GPa, Young's modulus 332 GPa, Poisson's ratio 0.20.", "With 500 k-points on the coarse mesh in place of 256, the bulk and shear moduli are 186 and 140 GPa, and single strains' stiffnesses move by up to 4%.", "Held at the hybrid's lattice and not its own, and with its atoms relaxed, r²SCAN gives a bulk modulus of 186 GPa and a shear modulus of 143 GPa."], "on_the_method": {"caveats": ["With 500 k-points on the coarse mesh in place of 256, the bulk and shear moduli are 186 and 140 GPa, and single strains' stiffnesses move by up to 4%."]}}, "run_times": {"this_calculation": ["r²SCAN relaxation in a fixed cell for the elastic constants, 3 runs (7 atoms, 16×16×16 k-mesh): from 8 s (3 steps) to 35 s (5 steps) on 16 vCPUs, summing to 60 s.", "r²SCAN0 relaxation in a fixed cell for the elastic constants, 2 runs (7 atoms, 256 k-points): 79 s (5 steps) and 82 s (6 steps) on 16 vCPUs (AMD EPYC).", "r²SCAN single point for the elastic constants, 4 runs (7 atoms): from 2 s (256 k-points) to 3 s (500 k-points) on 4 vCPUs, summing to 11 s.", "r²SCAN single point for the elastic constants, 2 runs (7 atoms, 16×16×16 k-mesh): 5 to 12 s each on 16 vCPUs.", "r²SCAN0 single point for the elastic constants, 2 runs (7 atoms, 500 k-points): 48 to 50 s each on 16 vCPUs.", "Together these used 90 vCPU-minutes."]}}